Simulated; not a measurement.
{"formula": "C14H18CdO12S2", "space_group": "P-1", "property": "Seebeck coefficient against doping and temperature", "of": {"carriers": "holes"}, "method": {"name": "Boltzmann equation at a constant relaxation time, on r²SCAN's bands with spin–orbit coupling and without rVV10", "program": "The DFT code and BoltzTraP2 26.3.1", "known_error": "In our only tests with gaps over 1 eV in r²SCAN, on three oxides and TiCoSb, whose gaps reach 2.2 eV, it fell short of all 14 measured coefficients, typically by a third. Our checks add no k-points between the lines that a note describes, so a value can occasionally be off by several times what they show, above all where many bands cross near an edge, as in a supercell."}, "notes": ["Each mass is that of one parabolic band with as many holes and the same conductivity or Seebeck coefficient.", "The values without an axis are for grains of all orientations side by side. In so low a symmetry the axes are the conductivity's principal ones, which are found anew at each doping and temperature.", "While one sign of carrier conducts, the coefficient depends on how the relaxation time changes with energy, and not on its length. The second set of values has scattering in proportion to the density of states, which in doped crystals missed measurements by more, nearly always falling short, and sometimes had the wrong sign.", "The highest power factor is sought among the dopings of 10¹⁷ to 10²¹ per cm³ that give the coefficient the carriers' own sign, and leave the Fermi level within 0.5 eV of the gap.", "Doping only moves the Fermi level in the static crystal's bands, which is crude at 10²¹ per cm³. Phonon drag and polarons are left out, and whether the crystal can be so doped or so heated isn't calculated.", "The remaining notes are on the crystal's structure and ground state.", "The gap in r²SCAN+rVV10 is typically 20 to 30% too narrow, by our tests."], "caution": "Some of these results are doubtful; see the notes after them.", "values": {"net_doping_per_cm3": [1e+18, 1e+19, 1e+20, 1e+21], "seebeck_coefficient_microvolt_per_K": {"300 K": [690, 491, 295, 112], "600 K": [750, 551, 353, 154], "900 K": [769, 570, 372, 168]}, "seebeck_coefficient_with_scattering_by_density_of_states_microvolt_per_K": {"300 K": [642, 444, 248, 74], "600 K": [720, 522, 324, 131], "900 K": [754, 555, 357, 158]}, "seebeck_coefficient_by_axis_microvolt_per_K": {"best conducting": {"300 K": [693, 494, 298, 108], "600 K": [747, 548, 350, 150], "900 K": [766, 568, 369, 165]}, "second": {"300 K": [677, 478, 282, 112], "600 K": [746, 547, 349, 153], "900 K": [767, 568, 370, 167]}, "third": {"300 K": [696, 498, 303, 134], "600 K": [768, 570, 372, 174], "900 K": [783, 585, 386, 181]}}, "conductivity_over_relaxation_time_1e18_per_ohm_m_s": {"300 K": [0.0043, 0.042, 0.41, 3.3], "600 K": [0.0027, 0.027, 0.27, 2.3], "900 K": [0.0019, 0.019, 0.19, 1.7]}, "conductivity_over_relaxation_time_by_axis_1e18_per_ohm_m_s": {"best conducting": {"300 K": [0.0081, 0.081, 0.79, 6.5], "600 K": [0.0051, 0.051, 0.5, 4.3], "900 K": [0.0036, 0.036, 0.35, 3.1]}, "second": {"300 K": [0.003, 0.03, 0.28, 2.1], "600 K": [0.0018, 0.018, 0.17, 1.5], "900 K": [0.0012, 0.012, 0.12, 1.1]}, "third": {"300 K": [0.0017, 0.017, 0.17, 1.4], "600 K": [0.0012, 0.012, 0.12, 1.1], "900 K": [0.00096, 0.0095, 0.095, 0.86]}}, "fermi_level_below_the_valence_band_top_eV": {"300 K": [-0.15, -0.09, -0.03, 0.05], "600 K": [-0.36, -0.24, -0.12, 0.01], "900 K": [-0.58, -0.41, -0.23, -0.03]}, "conductivity_mass_in_electron_masses": {"300 K": [6.6, 6.6, 6.8, 8.5], "600 K": [10, 10, 11, 12], "900 K": [15, 15, 15, 17]}, "seebeck_mass_in_electron_masses": {"300 K": [4.6, 4.6, 4.5, 4.2], "600 K": [3.6, 3.6, 3.6, 3.2], "900 K": [2.8, 2.8, 2.8, 2.4]}, "highest_power_factor_over_relaxation_time_1e10_W_per_m_K2_s": {"300 K": 5.0, "600 K": 5.8, "900 K": 4.9}, "doping_at_that_power_factor_per_cm3": {"300 K": 4e+20, "600 K": 6e+20, "900 K": 7e+20}, "seebeck_coefficient_at_that_power_factor_microvolt_per_K": {"300 K": 176, "600 K": 194, "900 K": 200}, "gap_of_these_bands_eV": 2.71}, "structure": {"cell": {"a": 5.673, "b": 6.899, "c": 11.709, "alpha": 94.99, "beta": 89.2, "gamma": 106.85}, "sites": [["Cd", "1a", 0, 0, 0], ["H", "2i", 0.0337, 0.6289, 0.8833], ["H", "2i", 0.0848, 0.7133, 0.2976], ["H", "2i", 0.1431, 0.2954, 0.1964], ["H", "2i", 0.1183, 0.6381, 0.5005], ["H", "2i", 0.0992, 0.1422, 0.5154], ["H", "2i", 0.1279, 0.0455, 0.7134], ["H", "2i", 0.3304, 0.4155, 0.9018], ["H", "2i", 0.3564, 0.6023, 0.7581], ["H", "2i", 0.4269, 0.646, 0.9443], ["C", "2i", 0.2625, 0.7465, 0.3397], ["C", "2i", 0.2816, 0.7023, 0.4519], ["C", "2i", 0.2759, 0.1697, 0.557], ["C", "2i", 0.2928, 0.1196, 0.6678], ["C", "2i", 0.4596, 0.2933, 0.3748], ["C", "2i", 0.4753, 0.8369, 0.2812], ["C", "2i", 0.5124, 0.745, 0.5042], ["O", "2i", 0.0842, 0.2924, 0.1178], ["O", "2i", 0.1902, 0.8342, 0.1103], ["O", "2i", 0.2572, 0.2486, 0.3271], ["O", "2i", 0.3307, 0.6243, 0.6754], ["O", "2i", 0.319, 0.5506, 0.8875], ["O", "2i", 0.3828, 0.1798, 0.9305], ["S", "2i", 0.4583, 0.9294, 0.1438]], "relaxed_in": "r²SCAN+rVV10", "starting_structure": "a measured one from the Crystallography Open Database"}, "ground_state": {"method": "r²SCAN+rVV10", "program": "dft", "energy_above_hull_meV_per_atom": 162, "magnetic_order": "none"}, "notes_on_the_results": {"notes": ["The holes are so heavy that they may hop rather than move in bands, which the calculation assumes.", "The bands have a gap of 2.71 eV, against a gap of 2.71 eV without spin–orbit coupling.", "Within 0.3 eV of their top, the valence bands have maxima at the zone-boundary point k = (0.5, −0.5, 0.5) (one valley) and at the zone-boundary point k = (0.5, −0.5, 0) (one valley, 0.08 eV lower). Here k is in the reciprocal axes of the conventional cell. Valleys with a barrier of under 15 meV between them count as one. Where two bands cross, the interpolation can make the crossing look like a valley.", "The sums count the calculated bands' states within 1.2 eV of the band edges, with BoltzTraP2's limit on the Fermi function's argument (fd._FD_XMAX) set to 60. For the second set, our script finds the mean squared velocity at each energy in bins of 0.005 meV, on up to eight randomly shifted k-meshes.", "BoltzTraP2 interpolated the bands from 971 k-points that symmetry leaves distinct, and misses further points near the edges by about 1 meV. The crystal's lattice planes lie up to 11.7 Å apart, so each k-point near a band edge was put on a line of 16 across the zone, at right angles to those planes. As a check, the sums were repeated with lines of half as many, and with a Fourier series that is smoother from one line to the next, each time with other random shifts. That changes the given tables of Seebeck coefficients and conductivities by 3% or less, with a coefficient's size taken as at least 86 μV/K and at most 500.", "The remaining notes are on the crystal's structure and ground state.", "Its volume ends 7% smaller than in the measured structure from which it began. The calculation leaves out thermal and zero-point expansion."]}, "run_times": {"this_property": ["r²SCAN single point, 2 runs (47 atoms): 11 s (24 k-points) and 21 s (100 k-points) on 16 vCPUs (AMD EPYC).", "r²SCAN single point with band energies, 3 runs (47 atoms, 24 k-points): from 13 s (bands at 15 k-points) to 15 s (bands at 60 k-points) on 16 vCPUs (AMD EPYC), summing to 43 s.", "r²SCAN+SOC single point with band energies, 2 runs (47 atoms, 24 k-points): 82 s (bands at 51 k-points) and 2.6 min (bands at 162 k-points) on 16 vCPUs (Intel Xeon).", "r²SCAN+SOC single point with band energies, 4 runs (47 atoms, 24 k-points, bands at 201 k-points): 2.0 to 9.1 min each on 16 vCPUs (Intel Xeon), summing to 24 min.", "BoltzTraP2, band interpolation and Boltzmann transport, 3 runs (47 atoms, 7 bands): from 8 s (487 irreducible k-points) to 25 s (971 irreducible k-points) on 4 vCPUs (AMD EPYC), summing to 56 s.", "BoltzTraP2, band interpolation and search for valleys (47 atoms, 7 bands, 173 irreducible k-points): 2 s on 4 vCPUs (AMD EPYC).", "Together these used 8.0 vCPU-hours."]}}